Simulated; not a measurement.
{"formula": "V3Co5", "space_group": "Cmmm", "property": "plasma frequency and Fermi velocity", "method": {"name": "r²SCAN", "program": "The DFT code and BoltzTraP2 26.3.1", "known_error": "In our tests on 28 metals, its plasma frequencies missed the measured ones by 13% in the median and were mostly too high, most of all in the magnets Fe and FeSn, at 1.7 and 2.6 times the measured."}, "notes": ["BoltzTraP2 interpolated the bands from 888 irreducible k-points. The sums over the Fermi surface are at 300 K, without spin–orbit coupling. The plasma frequency is Drude's, unscreened. All electrons are taken to have one mean free path λ, which isn't calculated. Correlations that make electrons heavier are left out.", "These are the figures of the magnetic order that is given, and can change much with that order.", "The remaining notes are on the crystal's structure and ground state.", "r²SCAN puts the magnetic metals Cr, Fe and Co too low in energy beside many of their compounds, so one that has been made can seem unstable, most of all where that element is among its competing phases.", "r²SCAN can give a metal moments that are too large, or that the real one lacks, and can choose the wrong order."], "caution": "The crystal's structure or ground state is in some doubt; see the notes after the results.", "structure": {"cell": {"a": 5.773, "b": 8.066, "c": 4.031}, "sites": [["V", "2a", 0, 0, 0], ["V", "4j", 0, 0.2563, 0.5], ["Co", "2b", 0.5, 0, 0], ["Co", "4e", 0.25, 0.25, 0], ["Co", "4h", 0.2459, 0, 0.5]], "relaxed_in": "r²SCAN", "starting_structure": "a guess, made by putting other elements into another crystal's structure, and relaxing or resizing it with learned potentials"}, "values": {"plasma_frequency_eV": 2.53, "rms_fermi_velocity_1e5_m_per_s": 1.85, "resistivity_times_mean_free_path_1e-16_ohm_m2": 15.5, "lowest_plasma_frequency_eV": 2.34, "highest_plasma_frequency_eV": 2.82, "resistivity_times_mean_free_path_along_best_axis_1e-16_ohm_m2": 13.3, "resistivity_times_mean_free_path_along_worst_axis_1e-16_ohm_m2": 17.0, "spin_polarisation_of_current_percent": 18}, "ground_state": {"method": "r²SCAN", "program": "dft", "energy_above_hull_meV_per_atom": 68, "magnetic_order": "ferromagnetic", "kind_of_order_is_decided_in_this_method": false}, "notes_on_the_results": {"notes": ["The plasma frequency is 2.82 eV along b, 2.41 along a and 2.34 along c, with a root mean square of 2.53.", "The resistivity times λ is 13.3 × 10⁻¹⁶ Ω m² along b, 16.7 along a and 17.0 along c, with a harmonic mean of 15.5.", "The mean plasma frequency is 1.94 eV for the majority spin and 1.62 eV for the minority spin, which add in squares. In these sums the two spins have 0.50 and 0.34 states per eV and atom, with root-mean-square velocities of 1.85 and 1.86 × 10⁵ m/s. With one relaxation time, the current's spin polarisation is 18%, in favour of the majority spin.", "The remaining notes are on the crystal's structure and ground state.", "The crystal's relaxation began in space group Amm2 with 8 atoms in the primitive cell, and ended within 0.03 Å of the higher symmetry of space group Cmmm.", "Learned potentials relaxed some other structures of this formula and put them higher, and DFT didn't calculate them, so one may still be lower.", "The magnetic order is undecided, since the lowest states are too close to rank with confidence."]}, "run_times": {"this_property": ["r²SCAN single point with band energies, 6 runs (8 atoms, 1,000 k-points, spin-polarised): from 19 s (bands at 144 k-points) to 44 s (bands at 347 k-points) on 16 vCPUs, summing to 3.1 min.", "BoltzTraP2, band interpolation and Boltzmann transport, 3 runs (8 atoms, 21 bands): from 9 s (144 irreducible k-points) to 23 s (888 irreducible k-points) on 4 vCPUs (Intel Xeon), summing to 41 s.", "Together these used 53 vCPU-minutes."]}}